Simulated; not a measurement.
{"formula": "Dy2Co2Al", "space_group": "Immm", "property": "magnetic ground state among collinear orders", "method": {"name": "r²SCAN", "program": "our DFT code", "known_error": "On metals of V to Ni other than oxides and halides in our tests, it told rightly whether a magnet has a net moment or is an antiferromagnet in 82 of 96, made strong magnets' net moments 14% too large on average, and gave moments to 13 of 22 that have no magnetic order. Its competing phases and elements may have used one too. Put on one zero, their energies agreed within 0.13 meV per atom in nine of ten, but about one magnetic run in fifty ended in another state."}, "notes": ["The moments are spins alone, and a site's is that within a sphere whose radius is about 0.4 of its atom's shortest bond.", "Dy is calculated as trivalent, with its 4f electrons held in the core, so their moment and levels are left out. Its PAW file is pslibrary's, regenerated with an added f projector that was set by agreement with VASP.", "r²SCAN puts the magnetic metals Cr, Fe and Co too low in energy beside many of their compounds, so one that has been made can seem unstable, most of all where that element is among its competing phases.", "r²SCAN can give a metal moments that are too large, or that the real one lacks, and can choose the wrong order."], "caution": "Some of these results are doubtful; see the notes after them.", "structure": {"cell": {"a": 4.111, "b": 5.319, "c": 8.46}, "sites": [["Dy", "4i", 0, 0, 0.2949], ["Co", "4g", 0, 0.2868, 0], ["Al", "2b", 0, 0.5, 0.5]], "relaxed_in": "r²SCAN", "starting_structure": "a calculated one from the Materials Project"}, "values": {"magnetic_order_without_4f_moments": "antiferromagnetic", "kind_of_order_is_decided_in_this_method": true, "net_moment_without_4f_moments_μB_per_formula_unit": 0.0, "site_moments_without_4f_moments_μB": {"Co": [1.15, -1.15]}, "list_of_orders": [{"order": "the ground state's order (spins opposed in all of the Co–Co pairs at 3.04 Å, all at 4.12 Å and half at 4.66 Å)", "energy_meV_per_magnetic_atom": -13.8}, {"order": "spins opposed in all of the Co–Co pairs at 3.04 Å, none at 4.12 Å and half at 4.66 Å", "energy_meV_per_magnetic_atom": -7.0}, {"order": "spins opposed in none of the Co–Co pairs at 3.04 Å, none at 4.12 Å and all at 4.66 Å", "energy_meV_per_magnetic_atom": -3.5}, {"order": "parallel spins", "energy_meV_per_magnetic_atom": 0}]}, "ground_state": {"method": "r²SCAN", "program": "our DFT code", "energy_above_hull_meV_per_atom": 6}, "notes_on_the_results": {"notes": ["By their coarse meshes of k-points, the list's energies can be several meV off.", "Spins are parallel out to 2.27 Å, and opposed in all of the Co–Co pairs at 3.05 Å and in all at 4.11 Å. The spins form (110) layers 1.4 to 1.9 Å apart, two up and two down.", "This is the lowest state found from 11 collinear starts. The list's distances and energies, per Co, are from rougher runs with fewer k-points, on the structure relaxed from parallel spins. With the two compared states relaxed and with the full k-points, this state lies 16.8 meV per Co below parallel spins. The list leaves out further states, from +15.6 up.", "In its magnetic order, a distortion strains the crystal by up to 0.3% and shifts atoms by up to 0.02 Å, which is averaged out in the structure that is given."]}}